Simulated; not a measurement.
{"step": "cyclo[CCHCHCHCH]* → CHCHCHCCH*", "face": "RuAl(100)", "about": "Part of a network of reactions for the thermal atomic layer deposition of RuAl on itself. The slab was cut from the crystal at rev-vdW-DF2's lattice (a = 2.993 Å), and is 8.8 Å thick, with its lowest 57% of atoms held and Al outermost. In rev-vdW-DF2 it had the lowest surface energy of 8 endings of 5 low-index faces that aren't polar, each in its smallest cell, at chemical potentials midway between those of the film's equilibria with its two neighbouring solids. In rev-vdW-DF2's tests of this slab with Cl, CO and an adatom, a finer k-mesh than the energies' moved an energy of adsorption by up to 0.02 eV (0.9%), a wider cell (where the site was the same) by 0.02 eV (0.9%), and more held layers by 0.02 eV (1.2%), where the percentages are of those energies' mean size.", "method": "Plane-wave PAW DFT in our DFT code. rev-vdW-DF2 made the structures and vibrations, from starts that learned potentials proposed, and r²SCAN+rVV10, optB88-vdW and RPBE are single points on those structures. optB88-vdW is close kin to rev-vdW-DF2, so their agreement shows little, and RPBE has no dispersion, so it binds large fragments too weakly. A star marks what is adsorbed. Each fragment is alone in its cell on a clean face, where a film that grows is crowded and rough. Energies are electronic, with no zero-point energy unless they say so. The slab is Al48Ru36, with its lowest 48 atoms held, in a cell of 1.07 nm² by 25 Å, with a dipole correction. Its k-mesh is 2×2 shifted for structures and 3×3 for energies, which are extrapolated from a Gaussian smearing of 0.2 eV. Each energy had a search for lower electronic states. rev-vdW-DF2's also tested for a magnet, and the other methods have spin only where it found one. Wavenumbers are with the slab held still, so by the reduced mass the stretch of a bond to one of its atoms is too low, by up to about half where that atom is much the lighter. Reactants and products are each at their lowest found, and apart, from runs that aren't among those timed here. Atoms count as bonded within 1.22 times the sum of their covalent radii plus 0.1 Å, and hollows of different stacking aren't told apart.", "search": "The learned potential PET-MAD began 18 scans and 40 guesses with the bonds half made, and refined the lowest, which it also tried at 24 other places. Another learned potential climbed from 32 copies of the lowest tops. DFT tried 2 of the lowest paths, and a lower one may exist. Moves between sites and conformers are taken to be faster than the step. One calculator jumped between all these structures, which is the likely cause of any warning on its trajectory's energy.", "known_errors": ["Against 15 barriers of small molecules on Ru, Rh, Ir and NiAl, derived from measurements (three are those of functionals that match molecular beams, one of them RPBE), the mean absolute error was 0.41 eV (46% of the mean size) in rev-vdW-DF2, 0.50 (55%) in r²SCAN+rVV10, 0.35 (39%) in optB88-vdW and 0.16 (18%) in RPBE. On average rev-vdW-DF2 put the 7 from the gas 0.56 eV (77%) too low, the 5 splittings on the surface 0.29 eV (31%) too low and the 3 recombinations 0.28 eV (22%) too high. In rev-vdW-DF2, 29 differences between them of over 0.2 eV (0.87 on average) were 58% off, and 86% had the right sign. So rev-vdW-DF2 missed our pass mark (0.2 eV and 25%, with differences under 50% off and 85% right in sign). RPBE met it. Trends between faces are barely tested. No measured case had a halogen, a precursor or a large ligand, or was on Mo or a silicide.", "A random 162 steps were searched again on PET-MAD alone, about three times as hard and from another seed. In rev-vdW-DF2 its top was over 0.1 eV lower (about 14% of a typical barrier) in 24, and that much higher in 11. Only 10 of the lower ones were converged saddles that lead to the products, and those were at most 0.5 eV lower.", "As a test of the program alone, VASP made r²SCAN+rVV10 single points on the same structures for 1099 steps of smaller fragments without spin. Its barriers differed from our DFT code's by a mean 0.004 eV (0.6% of their mean size), and by at most 0.03."], "outcome": "The top is a saddle that was converged on DFT's forces, with a negative curvature along its mode. DFT relaxations from its two sides gave the structures before and after it. Those could stop at 0.05 eV/Å, so either may be a shelf and no true minimum.", "top_above_the_reactants_eV": {"rev-vdW-DF2": 1.89, "r²SCAN+rVV10": 2.02, "optB88-vdW": 1.8, "RPBE": 1.92, "range": "0.22 eV, 12% of their mean size (0.22 eV without RPBE)"}, "reaction_energy_eV": {"rev-vdW-DF2": 0.77, "r²SCAN+rVV10": 0.73, "optB88-vdW": 0.73, "RPBE": 0.94, "range": "0.21 eV, 26% of their mean size (0.04 eV without RPBE)", "signs": "agree"}, "rates": {"about": "By transition-state theory, at kT/h over the highest in free energy of the top and the two sides, with no tunnelling, diffusion or count of equivalent paths. Where two fragments meet, a constant is per site, and is to be multiplied by both coverages. The adsorbate's atoms vibrate harmonically on a rigid slab, with imaginary modes and those under 50 cm⁻¹ raised to that, which understates the entropy of what is loosely bound.", "°C": [200, 300, 400], "forward": {"rev-vdW-DF2_zero_point_change_to_the_top_eV": -0.11, "rev-vdW-DF2_prefactor_over_the_top_at_300_°C_per_s": "6.6e+12", "log10_rate_constant_per_s": {"rev-vdW-DF2": [-6.2, -2.8, -0.4], "r²SCAN+rVV10": [-7.6, -4.0, -1.4], "optB88-vdW": [-5.2, -2.0, 0.3], "RPBE": [-6.5, -3.1, -0.7], "range": [2.4, 2.0, 1.7], "range_without_RPBE": [2.4, 2.0, 1.7]}}, "backward": {"rev-vdW-DF2_zero_point_change_to_the_top_eV": -0.04, "rev-vdW-DF2_prefactor_over_the_top_at_300_°C_per_s": "2.8e+13", "log10_rate_constant_per_s": {"rev-vdW-DF2": [1.9, 3.9, 5.4], "r²SCAN+rVV10": [0.0, 2.4, 4.1], "optB88-vdW": [2.4, 4.4, 5.8], "RPBE": [3.4, 5.2, 6.5], "range": [3.4, 2.8, 2.4], "range_without_RPBE": [2.4, 2.0, 1.7]}}}, "in_rev-vdW-DF2": {"apart": {"cyclo[CCHCHCHCH]*": "C to 1 Al (×3)", "CHCHCHCCH*": "C to 2 Al and 1 Ru; C to 2 Al (×2); C to 1 Al"}, "along_the_path": {"before": {"eV_against_the_top_on_the_structures_mesh": -1.87, "parting_C6–C8_Å": 1.44, "bonded": "C to 1 Al (×3)"}, "top": {"eV_against_the_top_on_the_structures_mesh": 0.0, "parting_C6–C8_Å": 2.43, "bonded": "C to 1 Al (×4)"}, "after": {"eV_against_the_top_on_the_structures_mesh": -0.4, "parting_C6–C8_Å": 2.98, "bonded": "C to 2 Al; C to 1 Al (×3)"}}, "at_the_top": {"bonds_to_the_slab_Å": {"C1–Al(s)": [2.08], "C2–Al(s)": [2.54], "C6–Al(s)": [2.05], "C8–Al(s)": [2.01]}, "own_bonds_Å": {"C1–C2": 1.42, "C2–H3": 1.09, "C2–C4": 1.42, "C4–H5": 1.1, "C4–C6": 1.39, "C6–H7": 1.1, "C1–C8": 1.41, "C8–H9": 1.11}, "bader_charge_e": -2.03, "bader_charges_e": {"C1": -0.61, "C2": -0.22, "H3": 0.02, "C4": -0.05, "H5": 0.02, "C6": -0.62, "H7": 0.01, "C8": -0.63, "H9": 0.04}, "work_function_eV": {"clean": 3.36, "with_it": 3.54}, "largest_move_of_a_slab_atom_Å": 0.23, "wavenumbers_cm-1": "320i 95 124 205 214 280 360 453 491 602 646 714 748 789 885 983 1013 1055 1086 1202 1287 1342 1402 2920 2961 2992 3056", "structure_Å": "C1 0.00 0.00 1.77; C2 -0.22 -1.23 2.45; H3 0.59 -1.91 2.74; C4 -1.58 -1.51 2.78; H5 -1.79 -2.36 3.44; C6 -2.62 -0.76 2.23; H7 -3.58 -0.80 2.77; C8 -0.98 1.00 1.88; H9 -1.38 1.18 2.89; Al(s) 1.24 0.34 0.14; Al(s) -0.34 -2.10 0.06; Al(s) -2.84 -0.42 0.22; Al(s) -1.22 2.01 0.15"}}, "run_times": ["a search for a fragment's poses with the learned potential PET-MAD (93 atoms): 578 s on 16 vCPUs (AMD EPYC).", "a search for a step's saddles with the learned potential PET-MAD (93 atoms): 895 s on 16 vCPUs (AMD EPYC).", "rev-vdW-DF2 search for a saddle and its ends in our DFT code, with the learned potential PET-MAD choosing the steps, 2 runs (93 atoms): 430 to 508 s each on 16 vCPUs (AMD EPYC).", "rev-vdW-DF2 relaxation of a slab in our DFT code (84 atoms): 28 s on 16 vCPUs (AMD EPYC).", "rev-vdW-DF2 single point on a slab in our DFT code, with a search for lower electronic states, 3 runs (84 to 93 atoms): 19 to 383 s each on 16 vCPUs (AMD EPYC).", "r²SCAN+rVV10 single point on a slab in our DFT code, with a search for lower electronic states, 2 runs (84 to 93 atoms): 89 to 203 s each on 16 vCPUs (AMD EPYC).", "optB88-vdW single point on a slab in our DFT code, with a search for lower electronic states, 2 runs (84 to 93 atoms): 42 to 70 s each on 16 vCPUs (AMD EPYC).", "RPBE single point on a slab in our DFT code, with a search for lower electronic states, 2 runs (84 to 93 atoms): 21 to 47 s each on 16 vCPUs (AMD EPYC).", "searches for saddles and their ends with a learned potential, and not DFT (93 atoms): 25 s on one shared H100.", "rev-vdW-DF2 force constants of an adsorbate by finite differences in our DFT code, 2 runs (93 atoms): 390 to 534 s each on 16 vCPUs (AMD EPYC)."]}